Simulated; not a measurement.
{"formula": "Hg4OF6", "space_group": "P6_3mc", "property": "refractive index and optical absorption", "method": {"name": "r²SCAN by independent particles, moved to HSE06's gap, without excitons, local fields, phonons or spin–orbit coupling", "program": "dft", "known_error": "In our tests on 54 crystals with direct gaps over 1.2 eV, it missed the refractive index measured below the gap by 3% on average, while Abbe numbers were about a quarter too high, and absorption near the edge was often only half the measured."}, "notes": ["The onsets share the error of HSE06's gap. In our tests on 150 semiconductors to which it gave 1 to 4 eV, HSE06 missed the measured gap by 0.3 eV on average, and was up to about 1 eV too narrow in ionic ones.", "The remaining notes are on the crystal's structure and ground state.", "With spin–orbit coupling a gap in r²SCAN is usually too narrow, so it needn't be nearer the real one than the gap without."], "caution": "Some of these results are doubtful; see the notes after them.", "values": {"refractive_index_at_long_wavelengths": 1.96, "electronic_permittivity": 3.84, "refractive_index_at_589_nm": 2.05, "refractive_index_at_589_nm_by_polarisation": {"across c": 2.06, "along c": 2.05}, "birefringence_at_long_wavelengths": 0.035, "birefringence_at_589_nm": 0.011, "abbe_number": null, "onset_of_direct_absorption_at_1_per_μm_eV": 1.81, "onset_above_band_gap_eV": 0.02, "onset_of_direct_absorption_at_10_per_μm_eV": 3.65, "direct_absorption_at_589_nm_per_μm": 3.0, "efficiency_of_an_ideal_solar_cell_0.5_μm_thick_by_direct_absorption_percent": 25.5}, "structure": {"cell": {"a": 7.768, "c": 6.041}, "sites": [["Hg", "2b", "1/3", "2/3", 0], ["Hg", "6c", 0.1823, 0.8177, 0.474], ["O", "2b", "1/3", "2/3", 0.349], ["F", "6c", 0.1269, 0.8731, 0.0764], ["F", "6c", 0.4613, 0.5387, 0.7495]], "relaxed_in": "r²SCAN", "starting_structure": "a measured one from the Crystallography Open Database"}, "ground_state": {"method": "r²SCAN", "program": "dft", "energy_above_hull_meV_per_atom": 0, "magnetic_order": "none"}, "notes_on_the_results": {"notes": ["Every transition is moved up by 1.13 eV, which makes the least direct gap 1.79 eV, as in HSE06. That is also its band gap.", "The transition across r²SCAN's least direct gap, at Γ, is weak: its Kane energy 2|p|²/m is 0.77 eV, as a mean over polarisations (1.1 across c and 0.00 along c). That is summed over the 2 transitions within about 0.03 eV of the lowest. The first transition at that point whose mean Kane energy is 1 eV or more lies 1.62 eV higher.", "Some polarisation reaches 1 per μm at 1.80 eV, and at 2.42 eV all of them do, a spread of 0.62 eV. By axis, it is first reached at 1.80 eV across c and 2.42 eV along c.", "Up to 9 eV, the mean ε₂, smoothed by 0.1 eV, has a peak of 2.4 at 6.5 eV.", "Light of 589 nm lies above the direct gap, so the index there is the real part of a complex one, which we haven't tested and which can change fast with the wavelength. The mean index doesn't rise from 656 nm to 486, where it is 2.12 and 2.05, so it has no Abbe number.", "Sunlight (AM1.5G) offers 19.8 mA/cm² above the band gap of 1.79 eV, of which a film 500 nm thick on a mirror, with no reflection at its front, absorbs 18.5. With only the radiative loss of a perfect absorber with that gap, a film's efficiency would be 25.5%. That is as uncertain as the absorption near the edge.", "The shift exceeds the gap that it corrects, so the strength of the absorption near the edge is uncertain. If p, d or f levels of Hg form a band edge, spin–orbit coupling mixes them, which can brighten a weak or forbidden transition, though not one that parity forbids, and can shrink the spread between polarisations.", "Spin–orbit coupling, which is left out, narrows the least direct gap by 0.14 eV, and may move the onsets by as much.", "The remaining notes are on the crystal's structure and ground state.", "At its size, the gap in r²SCAN is typically 20 to 40% too narrow, by our tests, and can be under half the real one."]}, "run_times": {"this_property": ["HSE06 single point with band energies (22 atoms, 80 k-points, bands at 4 k-points): 2.4 min on 16 vCPUs (AMD EPYC).", "r²SCAN single point with independent-particle optics, 2 runs (22 atoms, 150 k-points): 52 s (1 k-point for the optics, 29 empty bands) and 18 min (68 empty bands, k·p interpolation between the k-points) on 4 vCPUs (AMD EPYC).", "Together these used 1.9 vCPU-hours."]}}